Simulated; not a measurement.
{"formula": "LiLaSn2", "space_group": "Cmcm", "property": "electron–phonon coupling and superconductivity", "method": {"name": "An attempt at harmonic phonons and their coupling to the electrons by linear response in r²SCAN, without spin–orbit coupling", "program": "dft", "known_error": "In our tests, several metals that have been made had an imaginary phonon in PBEsol, and of the 48 that didn't, three had one in r²SCAN."}, "structure": {"cell": {"a": 4.615, "b": 19.304, "c": 4.542}, "sites": [["Li", "4c", 0, 0.1758, 0.25], ["La", "4c", 0, 0.3935, 0.25], ["Sn", "4c", 0, 0.0435, 0.25], ["Sn", "4c", 0, 0.7495, 0.25]], "relaxed_in": "r²SCAN", "starting_structure": "a calculated one from the Materials Project"}, "values": {"electron_phonon_coupling_lambda": null, "superconducting_temperature_K": null}, "ground_state": {"method": "r²SCAN", "program": "dft", "energy_above_hull_meV_per_atom": 0, "magnetic_order": "none"}, "notes_on_the_results": {"notes": ["No value is given. In r²SCAN it has an imaginary harmonic phonon, of 3.4i meV at Γ. The crystal may distort, or be held by its atoms' own motion, or the functional may be wrong. A mode this small can also come from too few k-points. In that phonon, Li has 55% of the atoms' mean square displacement and Sn 45%. That displacement is 100% along a. Of the mean square motion between Li and its nearest neighbours (Sn), nearly all is across the bonds."]}, "run_times": {"this_property": ["r²SCAN single point, 2 runs (8 atoms): 6 s (48 k-points) and 17 s (448 k-points) on 4 vCPUs (AMD EPYC).", "r²SCAN relaxation (8 atoms, 196 k-points, 4 steps): 9 s on 16 vCPUs (AMD EPYC).", "r²SCAN DFPT electron–phonon coupling with its ground state, Boltzmann resistivity and Eliashberg equations, stopped early after an imaginary phonon (8 atoms, 243 k-points, 9-point q-mesh): 2.5 min on 60 vCPUs (Intel Xeon).", "Together these used 2.6 vCPU-hours."]}}